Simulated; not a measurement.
{"formula": "C5H3Ag2N3O5", "space_group": "P2_1/c", "property": "refractive index and optical absorption", "method": {"name": "r²SCAN+rVV10 by independent particles, moved to HSE06's gap, without excitons, local fields, phonons or spin–orbit coupling", "program": "dft", "known_error": "In our tests on 54 crystals with direct gaps over 1.2 eV, it missed the refractive index measured below the gap by 3% on average, while Abbe numbers were about a quarter too high, and absorption near the edge was often only half the measured."}, "notes": ["Local fields, which are strong in a molecule or a molecular ion, would lower the index most along its bonds, and can halve the birefringence, though they hardly changed a carbonate's.", "The onsets share the error of HSE06's gap. In our tests on 80 compounds of Cu or Ag, HSE06 missed the measured gap by 0.35 eV on average, and was usually too narrow.", "Coordinates of k are in the reciprocal axes of the conventional cell.", "The remaining notes are on the crystal's structure and ground state.", "r²SCAN+rVV10 puts Cu's and Ag's filled d levels too high, so such a compound's gap is typically 0.6 to 1.1 eV too narrow, and can close."], "caution": "The crystal's structure or ground state is in some doubt; see the notes after the results.", "structure": {"cell": {"a": 9.006, "b": 5.807, "c": 14.67, "beta": 93.72}, "sites": [["Ag", "4e", 0.1385, 0.1675, 0.1861], ["Ag", "4e", 0.2558, 0.4959, 0.3196], ["C", "4e", 0.0152, 0.6702, 0.1325], ["C", "4e", 0.134, 0.612, 0.0686], ["C", "4e", 0.1688, 0.7278, 0.503], ["C", "4e", 0.3037, 0.1352, 0.5134], ["C", "4e", 0.3314, 0.5222, 0.9447], ["O", "4e", 0.0198, 0.0239, 0.3101], ["O", "4e", 0.0416, 0.1322, 0.8786], ["O", "4e", 0.3051, 0.6517, 0.7282], ["O", "4e", 0.457, 0.1291, 0.738], ["O", "4e", 0.4574, 0.6067, 0.6202], ["N", "4e", 0.2033, 0.0919, 0.5744], ["N", "4e", 0.2646, 0.7271, 0.9401], ["N", "4e", 0.4352, 0.6293, 0.7024], ["H", "4e", 0.1153, 0.5613, 0.5002], ["H", "4e", 0.3625, 0.2019, 0.0191], ["H", "4e", 0.4084, 0.0171, 0.393]], "relaxed_in": "r²SCAN+rVV10", "starting_structure": "a measured one from the Crystallography Open Database"}, "values": {"refractive_index_at_long_wavelengths": 1.89, "electronic_permittivity": 3.59, "refractive_index_at_589_nm": 1.95, "refractive_index_at_589_nm_by_polarisation": {"at 45° from a": 1.81, "along b": 1.94, "at 41° from c": 2.1}, "birefringence_at_long_wavelengths": 0.258, "birefringence_at_589_nm": 0.292, "abbe_number": 19, "onset_of_direct_absorption_at_1_per_μm_eV": 3.07, "onset_above_band_gap_eV": 0.04, "onset_of_direct_absorption_at_10_per_μm_eV": 4.17, "direct_absorption_at_589_nm_per_μm": 0, "efficiency_of_an_ideal_solar_cell_0.5_μm_thick_by_direct_absorption_percent": 3.1}, "ground_state": {"method": "r²SCAN+rVV10", "program": "dft", "energy_above_hull_meV_per_atom": 451, "magnetic_order": "none"}, "notes_on_the_results": {"notes": ["Every transition is moved up by 1.25 eV, which makes the least direct gap 3.02 eV, as in HSE06. That is also its band gap.", "The transition across r²SCAN+rVV10's least direct gap, at a point near k = (0, 0.43, 0), is weak: its Kane energy 2|p|²/m is 0.01 eV, as a mean over polarisations. Several states lie at each end, and the Kane energy is summed over those at one end. The first transition at that point whose mean Kane energy is 1 eV or more lies 1.61 eV higher.", "The polarisations' onsets lie close together: their spread, from where one reaches 1 per μm to where all do, is 0.06 eV.", "Up to 10 eV, the mean ε₂, smoothed by 0.1 eV, has 5 peaks, of which the lowest in energy and the most prominent are 2.9 at 4.9 eV, 3.0 at 6.9 eV, 2.9 at 7.5 eV and 2.8 at 8.1 eV.", "Sunlight (AM1.5G) offers 1.7 mA/cm² above the band gap of 3.02 eV, of which a film 500 nm thick on a mirror, with no reflection at its front, absorbs 1.3. With only the radiative loss of a perfect absorber with that gap, a film's efficiency would be 3.1%.", "The remaining notes are on the crystal's structure and ground state.", "Its volume ends 5% smaller than in the measured structure from which it began."]}, "run_times": {"this_property": ["HSE06 single point with band energies (72 atoms, 18 k-points, bands at 9 k-points): 47 s on 32 vCPUs (AMD EPYC).", "r²SCAN+rVV10 single point with independent-particle optics (72 atoms, 24 k-points, 12-point k-mesh for the optics, 392 bands, k·p interpolation between the k-points): 53 s on 16 vCPUs (AMD EPYC).", "r²SCAN+rVV10 single point with independent-particle optics (72 atoms, 24 k-points, 1 k-point for the optics, 95 empty bands): 30 s on 16 vCPUs (AMD EPYC).", "Together these used 47 vCPU-minutes."]}}